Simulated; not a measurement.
{"formula": "NaCdAsO4", "space_group": "Pnma", "property": "spin–orbit splittings at the band edges", "method": {"name": "r²SCAN with spin–orbit coupling", "program": "dft", "known_error": "In our tests on 11 semiconductors with no atom heavier than tellurium, r²SCAN's split-off energies were typically 5% under the measured ones (in Carrier and Wei, arXiv:cond-mat/0403409), while its gaps are usually too narrow, and its spin splittings have had only one test against measurement (Sakano et al., arXiv:1205.3005)."}, "notes": ["The bands, and so the gap, were made self-consistent with spin–orbit coupling, with no atom moved.", "The crystal has an inversion, which with time reversal keeps every level twofold, so no band's spins are split.", "The remaining notes are on the crystal's structure and ground state.", "The gap in r²SCAN is typically 20 to 30% too narrow, by our tests."], "structure": {"cell": {"a": 11.174, "b": 6.562, "c": 5.226}, "sites": [["Na", "4a", 0, 0, 0], ["Cd", "4c", 0.2182, 0.25, 0.4889], ["As", "4c", 0.3996, 0.25, 0.9348], ["O", "4c", 0.0402, 0.25, 0.6858], ["O", "4c", 0.3964, 0.25, 0.2559], ["O", "8d", 0.1714, 0.5486, 0.2934]], "relaxed_in": "r²SCAN", "starting_structure": "a measured one from the Crystallography Open Database"}, "values": {"r²SCAN_gap_without_the_coupling_eV": 2.92, "r²SCAN_gap_with_the_coupling_eV": 2.92, "valence_top_at": "Γ", "conduction_bottom_at": "Γ", "valence_spin_splitting_meV": 0, "valence_spin_splitting_coefficient_α_eV_Å": 0, "conduction_spin_splitting_meV": 0, "conduction_spin_splitting_coefficient_α_eV_Å": 0}, "ground_state": {"method": "r²SCAN", "program": "dft", "energy_above_hull_meV_per_atom": 0, "magnetic_order": "none"}, "notes_on_the_results": {"notes": ["Without the coupling, neither edge is a threefold level that lies clear of the other bands, so no split-off energy is given."]}, "run_times": {"this_property": ["r²SCAN+SOC single point with band energies (28 atoms, 24 k-points, with a search for the band edges over many further k-points): 23 s on 16 vCPUs (AMD EPYC)."]}}